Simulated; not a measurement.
{"formula": "C10H14CoN2O10P2", "space_group": "P2_1/c", "property": "orbital make-up of the electronic states", "method": {"name": "r²SCAN+rVV10, with Löwdin's projections of the states", "program": "our DFT code", "known_error": "In our tests on 61 crystals, our DFT code and VASP agreed within 0.05 eV on a centre and 1 point on a share nine times in ten, but another choice of orbitals often changes a share by 10 to 60% of itself, and typically moves a centre by 0.1 eV, or by 0.3 for an early metal's d and 0.7 for a metal's p."}, "notes": ["Our DFT code projects the states on free atoms' orbitals, made orthogonal by Löwdin's method, and our own script averages over energy, so counts and shares are approximate.", "A shell's centre is the mean energy of the middle 80% of its filled states, over all its element's atoms, and its marks are the means around their 10% and 90% points. Its count includes its share of the bonds, so a formally empty shell has one too.", "What a shell has below the lowest energy that is counted, as in the 2s bands of N, O and F, is left out, so its count can be short.", "Energies are from the valence-band top, and states are counted down to −12 eV. A shell may have gaps between its marks, so its centre is a mean and needn't be a level. Weight in a distant band can pull a mark far out, and the centre too.", "The shares of the highest filled and the lowest empty state are means over any states that are degenerate with them. Those within 0.3 eV can differ, since a flatter band nearby can outweigh that state.", "The rest of the states lies in shells that aren't named, such as most elements' outer s, or in no orbital, as between the atoms. Most metals' empty p shells aren't projected on, so their neighbours' counts and shares take in part of that weight.", "The remaining notes are on the crystal's structure and ground state.", "Without a U, the gap in r²SCAN+rVV10 of a compound with moments on an open d shell can be several times too narrow.", "r²SCAN+rVV10 can choose the wrong magnetic order, or give one to a crystal that really has none."], "caution": "The crystal's structure or ground state is in some doubt; see the notes after the results.", "values": {"filled_shells": {"N 2p": {"electrons_per_atom": 2.2, "centre_eV": -7.75, "lower_mark_eV": -9.6, "upper_mark_eV": -3.3}, "H 1s": {"electrons_per_atom": 0.5, "centre_eV": -7.5, "lower_mark_eV": -9.9, "upper_mark_eV": -5.1}, "Co 3d": {"electrons_per_atom": 7.2, "centre_eV": -1.84, "lower_mark_eV": -5.1, "upper_mark_eV": -0.1}, "C 2p": {"electrons_per_atom": 2.6, "centre_eV": -5.89, "lower_mark_eV": -9.2, "upper_mark_eV": -2.6}, "P 3p": {"electrons_per_atom": 1.2, "centre_eV": -7.09, "lower_mark_eV": -9.6, "upper_mark_eV": -4.5}, "O 2p": {"electrons_per_atom": 4.9, "centre_eV": -4.82, "lower_mark_eV": -8.9, "upper_mark_eV": -2.4}}, "shares_within_0.3_eV_of_the_valence_band_top_percent": {"Co 3d": 91, "O 2p": 6, "C 2p": 1, "the rest": 1}, "shares_within_0.3_eV_of_the_conduction_band_bottom_percent": {"Co 3d": 41, "C 2p": 37, "N 2p": 14, "O 2p": 4, "P 3p": 1, "the rest": 3}, "shares_of_the_highest_filled_state_percent": {"Co 3d": 87, "O 2p": 9, "C 2p": 3, "the rest": 1}, "shares_of_the_lowest_empty_state_percent": {"C 2p": 43, "Co 3d": 31, "N 2p": 16, "O 2p": 4, "P 3p": 1, "the rest": 4}, "other_spins_edge_below_the_valence_band_top_eV": 0.77, "other_spins_edge_above_the_conduction_band_bottom_eV": 0.22, "top_and_bottom_have_opposite_spins": false}, "structure": {"cell": {"a": 4.727, "b": 11.547, "c": 14.056, "beta": 98.7}, "sites": [["N", "4e", -0.0009, 0.0844, 0.1998], ["H", "4e", 0.1592, 0.0419, 0.719], ["H", "4e", 0.181, 0.0082, 0.4294], ["H", "4e", 0.4494, 0.6266, 0.5453], ["H", "4e", 0.4171, 0.6792, 0.9178], ["H", "4e", 0.4968, 0.5218, 0.6107], ["H", "4e", 0.4574, 0.6667, 0.0803], ["H", "4e", 0.5214, 0.2246, 0.7661], ["Co", "2a", 0, 0, 0], ["C", "4e", -0.0028, 0.0268, 0.2833], ["C", "4e", 0.1787, 0.175, 0.1926], ["C", "4e", 0.1874, 0.0565, 0.3639], ["C", "4e", 0.3754, 0.2045, 0.2723], ["C", "4e", 0.3841, 0.1447, 0.3584], ["P", "4e", 0.15, 0.2457, 0.0759], ["O", "4e", 0.1371, 0.6987, 0.9481], ["O", "4e", 0.1777, 0.5522, 0.378], ["O", "4e", 0.2292, 0.1548, 0.0069], ["O", "4e", 0.3458, 0.5766, 0.5848], ["O", "4e", 0.3819, 0.1571, 0.5946]], "relaxed_in": "r²SCAN+rVV10", "starting_structure": "a measured one from the Crystallography Open Database"}, "ground_state": {"method": "r²SCAN+rVV10", "program": "our DFT code", "energy_above_hull_meV_per_atom": 280, "magnetic_order": "ferromagnetic", "kind_of_order_is_decided_in_this_method": false}, "notes_on_the_results": {"notes": ["The remaining notes are on the crystal's structure and ground state.", "Its volume ends 6% smaller than in the measured structure from which it began. The calculation leaves out thermal and zero-point expansion.", "The magnetic order is undecided, since the lowest states are too close to rank with confidence.", "The gap depends on the order: in r²SCAN+rVV10 and on the same k-points, another state, with opposed spins and no net moment, has a gap that is 0.11 eV wider."]}, "run_times": {"this_property": ["Our DFT code, r²SCAN+rVV10 single point with density of states (78 atoms, 54 k-points, 240-point k-mesh for the density of states, spin-polarised): 15 min on 16 vCPUs (Intel Xeon)."]}}